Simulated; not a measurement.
{"formula": "C11H12FIN4O3", "space_group": "P1", "property": "Bader charges", "method": {"name": "r²SCAN+rVV10, with Bader's analysis of the density", "program": "our DFT code", "known_error": "In our tests on over 100 crystals, our DFT code's and VASP's mean charges of an element differed by 0.01 e in the median, and by about 0.3 e at most, in perchlorates, where our DFT code's match a calculation with all the electrons."}, "notes": ["Sites are numbered by element in the order of the structure's list, and are given only where an element's atoms differ by 0.05 e or more.", "A Bader charge is not an oxidation state: in a salt it's usually smaller, and in an alloy it also counts how the atoms share the space.", "Our own script averages the atoms' charges, and gives any maximum of the density on a bond between two like atoms of a non-metal or metalloid to those atoms.", "The values leave out spin–orbit coupling.", "The remaining notes are on the crystal's structure and ground state.", "In a crystal of molecules, the gap in r²SCAN+rVV10 was typically 35 to 45% narrower than by G₀W₀ in our tests."], "caution": "The crystal's structure or ground state is in some doubt; see the notes after the results.", "values": {"mean_charges_e": {"C": 0.59, "H": 0.23, "O": -1.15, "N": -1.31, "I": 0.23, "F": -0.69}, "charges_of_unlike_sites_e": {"C1": 1.17, "C2": 0.91, "C3": 0.46, "C4": 0.54, "C5": -0.22, "C6": 0.38, "C7": 0.03, "C8": 1.14, "C9": 1.01, "C10": 0.49, "C11": 0.54, "H1": 0.09, "H2": 0.6, "H3": 0.08, "H4": 0.02, "H5": 0.03, "H6": 0.05, "H7": 0.43, "H8": 0.13, "H9": 0.47, "H10": 0.1, "H11": 0.62, "H12": 0.09, "O1": -1.16, "O2": -1.09, "O3": -1.2, "N1": -1.34, "N2": -1.29, "N3": -1.33, "N4": -1.3}, "mean_basin_volumes_Å3": {"C": 7.7, "H": 5.2, "O": 16.0, "N": 14.9, "I": 39.9, "F": 14.1}}, "structure": {"cell": {"a": 5.455, "b": 6.798, "c": 9.003, "alpha": 84.39, "beta": 78.59, "gamma": 71.98}, "sites": [["C", "1a", 0, 0, 0], ["C", "1a", -0.0152, 0.4977, 0.3214], ["C", "1a", 0.1959, 0.1859, 0.4355], ["C", "1a", 0.1766, -0.0324, 0.4388], ["C", "1a", 0.6188, 0.5686, 0.0165], ["C", "1a", 0.6928, 0.469, 0.147], ["C", "1a", 0.716, 0.744, 0.9891], ["C", "1a", 0.7482, 0.8888, 0.8693], ["C", "1a", 0.8465, 0.7431, 0.1088], ["C", "1a", 0.8254, 0.4928, 0.4798], ["C", "1a", 1.0072, 0.322, 0.5636], ["H", "1a", 0.1124, 0.1062, 0.0026], ["H", "1a", 0.2876, 0.4354, 0.5844], ["H", "1a", 0.1118, 0.5962, 0.3183], ["H", "1a", 0.2218, 0.8905, 0.5474], ["H", "1a", 0.3227, 0.8818, 0.3468], ["H", "1a", 0.3983, 0.1763, 0.4426], ["H", "1a", 0.5181, 0.8222, 0.7419], ["H", "1a", 0.6633, 0.3289, 0.2032], ["H", "1a", 0.6966, 0.9851, 0.6516], ["H", "1a", 0.8975, 0.2363, 0.6446], ["H", "1a", 0.9293, -0.0467, 0.3165], ["H", "1a", 0.7596, 0.6406, 0.5343], ["O", "1a", 0.1368, 0.4085, 0.6494], ["O", "1a", 0.1337, 0.2883, 0.2942], ["O", "1a", 0.9228, 0.966, 0.4259], ["N", "1a", -0.0248, 0.877, 0.1238], ["N", "1a", 0.6314, 0.9125, 0.7478], ["N", "1a", 0.8313, 0.576, 0.2044], ["N", "1a", 0.9027, 0.0079, 0.8744], ["I", "1a", 0.4084, 0.4717, 0.886], ["F", "1a", 0.6023, 0.4358, 0.4684]], "relaxed_in": "r²SCAN+rVV10", "starting_structure": "a measured one from the Crystallography Open Database"}, "ground_state": {"method": "r²SCAN+rVV10", "program": "our DFT code", "energy_above_hull_meV_per_atom": 299, "magnetic_order": "none"}, "notes_on_the_results": {"notes": ["The remaining notes are on the crystal's structure and ground state.", "The crystal's relaxation moved far from the starting structure.", "Its volume ends 6% smaller than in the measured structure from which it began. The calculation leaves out thermal and zero-point expansion."]}, "run_times": {"this_property": ["Our DFT code, r²SCAN+rVV10 single point with Bader charges (32 atoms, 140 k-points): 56 s on 16 vCPUs (Intel Xeon)."]}}